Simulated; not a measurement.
{"formula": "CoPt8", "space_group": "I4/mmm", "property": "Raman spectrum", "method": {"name": "harmonic modes at Γ, from force constants by displacements in r²SCAN", "program": "The DFT code, with our own scripts for the modes and their symmetries", "known_error": "In our tests on 8 metals, half of 23 measured Raman lines were met within 2.1%, but three were 13 to 15% off."}, "notes": ["The lines' areas aren't calculated.", "Scattering by magnons is left out.", "The k-points can move a metal's low modes far: in our tests a denser mesh raised one by half in one metal, and made a large imaginary one real in another.", "The values leave out spin–orbit coupling.", "The remaining notes are on the crystal's structure and ground state.", "r²SCAN can give a metal moments that are too large, or that the real one lacks, and can choose the wrong order."], "caution": "Some of these results are doubtful; see the notes after them.", "structure": {"cell": {"a": 8.303, "c": 3.902}, "sites": [["Co", "2a", 0, 0, 0], ["Pt", "8h", 0.3375, 0.3375, 0], ["Pt", "8i", 0.3289, 0, 0]], "relaxed_in": "r²SCAN", "starting_structure": "a calculated one from the Open Quantum Materials Database"}, "values": {"lines_allowed_by_symmetry": 8, "strongest_line_cm-1": null, "strongest_line_percent_of_area": null, "strongest_line_efficiency_1e-9_per_cm_per_sr": null, "total_efficiency_1e-9_per_cm_per_sr": null, "lines": [{"frequency_cm-1": 94, "symmetry": "B2g", "kinetic_energy_and_motion": "Pt 100%"}, {"frequency_cm-1": 97, "symmetry": "Eg", "kinetic_energy_and_motion": "Pt 100%"}, {"frequency_cm-1": 98, "symmetry": "B1g", "kinetic_energy_and_motion": "Pt 100%"}, {"frequency_cm-1": 150, "symmetry": "A1g", "kinetic_energy_and_motion": "Pt 100%"}, {"frequency_cm-1": 154, "symmetry": "Eg", "kinetic_energy_and_motion": "Pt 100%"}, {"frequency_cm-1": 161, "symmetry": "B2g", "kinetic_energy_and_motion": "Pt 100%"}, {"frequency_cm-1": 164, "symmetry": "A1g", "kinetic_energy_and_motion": "Pt 100%"}, {"frequency_cm-1": 175, "symmetry": "B1g", "kinetic_energy_and_motion": "Pt 100%"}], "optical_modes_by_where_symmetry_allows_them": {"Raman": "2A1g + 2B1g + 2B2g + 2Eg", "infrared": "2A2u + 4Eu", "neither Raman nor infrared": "2A2g + B1u + B2u"}}, "ground_state": {"method": "r²SCAN", "program": "dft", "energy_above_hull_meV_per_atom": 0, "magnetic_order": "ferromagnetic"}, "notes_on_the_results": {"notes": ["In r²SCAN the crystal has no gap, so any laser would be in resonance.", "A separate calculation of its harmonic spectrum, by frozen waves, found no imaginary mode at its own wavevectors."]}, "run_times": {"this_property": ["r²SCAN finite-difference Γ-point phonons with their ground state (9 atoms, 648 k-points, spin-polarised): 8.5 min on 16 vCPUs (Intel Xeon)."]}}